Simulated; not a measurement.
{"formula": "CaCu2Ge2", "space_group": "I4/mmm", "property": "orbital make-up of the electronic states", "method": {"name": "r²SCAN, with Löwdin's projections of the states", "program": "our DFT code", "known_error": "In our tests on 61 crystals, our DFT code and VASP agreed within 0.05 eV on a centre and 1 point on a share nine times in ten, but another choice of orbitals often changes a share by 10 to 60% of itself, and typically moves a centre by 0.1 eV, or by 0.3 for an early metal's d and 0.7 for a metal's p."}, "notes": ["Our DFT code projects the states on free atoms' orbitals, made orthogonal by Löwdin's method, and our own script averages over energy, so counts and shares are approximate.", "A shell's centre is the mean energy of the middle 80% of its filled states, over all its element's atoms, and its marks are the means around their 10% and 90% points. Its count includes its share of the bonds, so a formally empty shell has one too.", "Energies are from the Fermi level, and states are counted down to −12 eV, or −17 for Ge 4s and Ge 4p. A shell may have gaps between its marks, so its centre is a mean and needn't be a level. Weight in a distant band can pull a mark far out, and the centre too.", "Densities of states are of both spins, and are converged to about 5%, except beside narrow peaks and in dips. Those at the Fermi level are averaged over about 0.1 eV, so beside a steep edge they take in its tail.", "The rest of the states lies in shells that aren't named, such as most elements' outer s, or in no orbital, as between the atoms. Most metals' empty p shells aren't projected on, so their neighbours' counts and shares take in part of that weight.", "The empty d shell of Ca is projected on for the shares, and not for the counts.", "The d shell of Ca is wide enough to take in part of the neighbours' states, so its weight at the Fermi level can be too high."], "structure": {"cell": {"a": 4.114, "c": 10.177}, "sites": [["Ca", "2a", 0, 0, 0], ["Cu", "4d", 0, 0.5, 0.25], ["Ge", "4e", 0, 0, 0.3778]], "relaxed_in": "r²SCAN", "starting_structure": "a calculated one from the Materials Project"}, "values": {"filled_shells": {"Cu 3d": {"electrons_per_atom": 9.7, "centre_eV": -3.35, "lower_mark_eV": -4.3, "upper_mark_eV": -2.2}, "Ge 4s": {"electrons_per_atom": 1.5, "centre_eV": -8.88, "lower_mark_eV": -10.8, "upper_mark_eV": -2.9}, "Ge 4p": {"electrons_per_atom": 3.5, "centre_eV": -3.06, "lower_mark_eV": -6.1, "upper_mark_eV": -0.6}}, "states_at_the_fermi_level_per_eV_per_atom": 0.3, "mean_states_per_eV_per_atom_in_ranges_from_the_fermi_level": {"−1.5 to 0 eV": 0.46, "−0.3 to 0 eV": 0.33, "0 to 0.3 eV": 0.28, "0 to 1.5 eV": 0.22}, "shares_at_the_fermi_level_percent": {"Ge 4p": 52, "Cu 3d": 18, "Ca 3d": 16, "Ge 4s": 5, "the rest": 10}, "states_at_the_fermi_level_per_eV_per_atom_of_its_element": {"Ca 3d": 0.23, "Cu 3d": 0.13, "Ge 4s": 0.038, "Ge 4p": 0.39}}, "ground_state": {"method": "r²SCAN", "program": "our DFT code", "energy_above_hull_meV_per_atom": 0, "magnetic_order": "none"}, "notes_on_the_results": {"notes": ["Within 1.5 eV of the Fermi level the density of states, per eV and atom and averaged over about 0.1 eV, is highest (0.57) at −1.20 eV. It stays above half of that from −2.38 to +0.08 eV. Within 1.5 eV of the Fermi level it is lowest (0.12) at the upper end of that range."]}, "run_times": {"this_property": ["Our DFT code, r²SCAN single point with density of states, 2 runs (5 atoms, 9×9×9 k-mesh, 17×17×17 k-mesh for the density of states): 23 s each on 4 vCPUs (AMD EPYC).", "Of these, the runs added for the analysis of the shells used 92 vCPU-seconds.", "Of these, the runs added for the analysis of the Fermi level used 92 vCPU-seconds."]}}